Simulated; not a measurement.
{"formula": "CoTe2O5", "space_group": "Pbcn", "property": "band gap", "method": {"name": "HSE06, without phonons or spin–orbit coupling, but for the values that name the coupling", "program": "dft", "known_error": "In our tests on 44 magnetic insulators of 3d metals, HSE06 missed the measured gap, mostly an edge of absorption, by 0.7 eV on average, and was usually too wide."}, "notes": ["Excitations within a partly filled d shell can absorb light far below this gap.", "That is with the moments along c, and is only an estimate, since a magnet's band edges may be other states in the two methods.", "The remaining notes are on the crystal's structure and ground state.", "r²SCAN+U can choose the wrong magnetic order, or give one to a crystal that really has none."], "caution": "The crystal's structure or ground state is in some doubt; see the notes after the results.", "structure": {"cell": {"a": 7.347, "b": 10.709, "c": 5.977}, "sites": [["Co", "4c", 0, 0.0613, 0.25], ["Te", "8d", 0.1338, 0.3467, 0.4899], ["O", "4c", 0, 0.4403, 0.25], ["O", "8d", 0.152, 0.0628, 0.9494], ["O", "8d", 0.1899, 0.2089, 0.3077]], "relaxed_in": "r²SCAN+U (U = 2.3 eV on Co)", "starting_structure": "a calculated one from the Materials Project"}, "values": {"band_gap_eV": 3.15, "gap_type": "direct", "valence_top_at": "Γ", "conduction_bottom_at": "Γ", "least_direct_gap_eV": 3.15, "band_gap_with_spin_orbit_eV": 3.1, "sizes_of_the_largest_moments_within_atomic_spheres_μB": {"Co": 2.65}}, "ground_state": {"method": "r²SCAN+U", "program": "dft", "energy_above_hull_meV_per_atom": 25, "band_gap_eV": 2.53, "band_gap_with_spin_orbit_eV": 2.49, "magnetic_order": "antiferromagnetic"}, "notes_on_the_results": {"notes": ["The gap with spin–orbit coupling is HSE06's, less the 0.05 eV that the coupling takes from the gap in r²SCAN+U on this structure.", "The remaining notes are on the crystal's structure and ground state.", "Another structure of this formula, one from the Materials Project in space group Pnma, lies 10 meV per atom below the crystal."]}, "run_times": {"this_property": ["HSE06 single point with band energies (32 atoms, 18 k-points, bands at 5 k-points, spin-polarised): 2.5 min on 16 vCPUs (AMD EPYC)."]}}